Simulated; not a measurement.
{"formula": "MgWB4", "space_group": "P6/mmm", "property": "optical response and colour of a metal", "method": {"name": "r²SCAN", "program": "dft", "known_error": "In our tests on 21 metals, its reflectance near 633 nm missed the measured one by 4 percentage points in the median, but by 19 to 28 in copper, TiN and AuAl₂, and in an earlier test by 38 in VN."}, "notes": ["The spectrum is that of independent particles, without local fields or spin–orbit coupling. The free electrons' damping isn't calculated, but taken as 0.1 eV. The transitions between bands are smeared by 0.1 eV, and their lifetimes, which would smooth peaks and dips, are left out.", "A reflectance is a flat surface's at normal incidence, and the colour is that of its mirror reflection in daylight. They and ε are means over polarisations. The film is free-standing and has that mean ε, and the sunlight is AM1.5G. The sphere is far smaller than the wavelength, and a value for a range is a mean over photon energy. The dip is the lowest clear local minimum from 390 to 750 nm, and its place is only rough.", "The lowest plasmon is taken as the first energy at which ε₁ rises through zero with an ε₂ under 2, or under 5 if that zero is sharp."], "caution": "The crystal's structure or ground state is in some doubt; see the notes after the results.", "structure": {"cell": {"a": 2.994, "c": 6.984}, "sites": [["Mg", "1a", 0, 0, 0], ["W", "1b", 0, 0, 0.5], ["B", "4h", "1/3", "2/3", 0.2575]], "relaxed_in": "r²SCAN", "starting_structure": "a calculated one, made by putting other elements into a structure from the Materials Project or the Crystallography Open Database and relaxing it with the learned potential PET-OMat"}, "values": {"unscreened_plasma_energy_of_free_electrons_eV": 5.18, "least_unscreened_plasma_energy_over_polarisations_eV": 3.32, "polarisation_of_plasmon_and_onset": "across c", "lowest_plasmon_eV": null, "interband_onset_eV": null, "reflectance_percent": {"450 nm": 41, "550 nm": 44, "633 nm": 57, "650 nm": 59}, "permittivity_at_633_nm": {"ε1": -4.8, "ε2": 15}, "dip_in_reflectance": {"wavelength_nm": 480, "reflectance_percent": 40}, "interband_ε2": {"0.5 eV": 27, "0.75 eV": 34, "1 eV": 36, "1.25 eV": 32, "1.5 eV": 27, "2 eV": 14, "3 eV": 15, "5 eV": 9.5}, "plasmonic_quality_−ε1/ε2_at_633_nm": 0.32, "colour_CIELAB": {"L*": 74, "a*": 9, "b*": 6, "C*": 10}, "sunlight_absorbed_by_an_opaque_piece_percent": 42, "daylight_through_a_10_nm_film_percent": 35, "width_of_hyperbolic_range_eV": 0.0, "absorption_of_a_small_sphere_in_water_um2_per_um3": {"400 to 700 nm": 16, "700 to 1350 nm": 4.9}, "mean_interband_ε2_from_800_to_2500_nm": 32}, "ground_state": {"method": "r²SCAN", "program": "dft", "energy_above_hull_meV_per_atom": 46, "magnetic_order": "none"}, "notes_on_the_results": {"notes": ["The free electrons' plasma energy is 5.18 eV (5.9 across c and 3.3 along c). The plasmon is given for light polarised across c, where the crystal conducts best. That polarisation's ε₁ first rises through zero at 2.47 eV, but with an ε₂ of 13 that is too damped to count as a plasmon. That polarisation has no plasmon up to 22 eV.", "Up to 8 eV, the mean ε₂ of the transitions between bands has local peaks of 36 at 0.9 eV, 15 at 3.0 eV, 14 at 4.4 eV and 10 at 7.4 eV. For light polarised across c, the ε₂ of the transitions between bands is already over 1 at 0.3 eV, the lowest energy that is looked at, so no onset is given.", "Between 0.5 and 5 eV, a small sphere of it in water absorbs with its most prominent peak at 2.15 eV, where its cross-section for each volume is 20 μm² per μm³ and ε is −1.1 + 6.6i for the polarisation that absorbs most. By 5 eV that cross-section has risen further, to 47. The sphere's plasmon needs ε₁ near −3.5 and a small ε₂.", "From 4.46 eV to 6.29 eV, ε₁ is negative for one polarisation and positive for another, and that is the widest of several such stretches. But to count as hyperbolic it has to be larger in size than ε₂ in both, and no such range is 0.05 eV wide. Within that stretch it comes nearest at 5.24 eV, where ε is −3.6 + 7.4i across c and 4.7 + 8.1i along c.", "The remaining notes are on the crystal's structure and ground state.", "Another structure of this formula, one from OQMD in space group Immm, lies 32 meV per atom below the crystal."]}, "run_times": {"this_property": ["r²SCAN single point with independent-particle optics (6 atoms, 1,575 k-points, 44 bands, k·p interpolation between the k-points): 25 s on 4 vCPUs (AMD EPYC)."]}}